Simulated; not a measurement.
{"material": "amorphous Ge₃₇Sb₂₉Se₂₆S₈", "family": "selector and phase-change alloys", "design": {"base": "Ge", "second": "S", "second_percent": 8, "third": "Sb", "third_percent": 29, "fourth": "Se", "fourth_percent": 26}, "nominal_atomic_percent": {"Ge": 37.0, "S": 8.0, "Sb": 29.0, "Se": 26.0}, "method": "One cell of this glass, which learned potentials quenched from the melt and DFT then relaxed. One cell's values scatter about the glass's. The melts were cooled under a load, which was chosen to bring six trial glasses near their measured densities. So fast a quench leaves more disorder than a real glass has, and the composition may really crystallise or unmix. The cells were relaxed in r²SCAN+rVV10 at one k-point, without spin, first by VASP and then more tightly by our DFT code, which moved this cell's atoms by up to 0.08 Å. The density, the neighbours, the spectrum and HSE06's levels are our DFT code's, of the cells as it left them. The moduli, the formation energy and any dielectric constant are VASP's, of the cells as VASP had left them. A cell counts as relaxed if no force is over 0.15 eV/Å. A learned potential proposes how the ions follow a strain or a field, and directions in which it slides are pinned. That can leave one cell's modulus a fifth too high. The moduli are Voigt's averages, an upper bound. Neighbours are counted within 0.4 Å of the sum of their covalent radii but not across four-membered rings, and their means are over the atoms. The mean bond length averages each kind of bond's median. The formation energy is from the elements' crystals and molecules, whose runs had their own cutoff and k-meshes, with no correction. The electrons' responses are plain r²SCAN's. The spectrum is our DFT code's, of independent electrons on a 2×2×2 mesh, with the empty bands raised by HSE06's shift. Tauc's line is fitted where α is 100,000 to 400,000 per cm. The index is at 1550 nm, from that spectrum alone. The index leaves out the defects' absorption, below the Tauc gap or under 0.25 eV in r²SCAN. A nearly gapless cell's index can be a fifth from the others'. In plain r²SCAN this cell's gap is 0.32 eV at Γ, but 0.11 eV on the spectrum's mesh, so a gap at Γ overstates its band gap.", "check_against_measurements": {"summary": "Against measurements on chalcogenide films and glasses, this method's mean error, and its root-mean-square error in a change, were: density 3% low and 4% (32 cases, and 1 with no value); Young's modulus 14% low and 20% (32 cases); index 7% high and 11% (18 cases); dielectric constant κ 4% high and 24% (8 cases, and 2 with no value); Tauc gap 22% low and 29% (27 cases). Over amorphous materials of all sorts, they were 1% high and 2% for 50 bond lengths, and 1% high and 13% for 53 coordination numbers. Between like materials the Tauc gap did no better than predicting no change. There were too few cases to judge dielectric constant κ. No formation energy or thermal conductivity was compared. The check didn't have our DFT code's relaxation, spectra and levels, so the errors with those are untested.", "properties": {"density": {"bar": "met", "least_change_taken_as_resolved": "10%"}, "Young's modulus": {"bar": "missed, with an error in a change of 20%, against a bar of 13% and 44% for predicting no change", "least_change_taken_as_resolved": "22%"}, "refractive index": {"bar": "missed, with an error in a change of 11%, against a bar of 3.5% and 22% for predicting no change", "least_change_taken_as_resolved": "13%"}, "mean bond length": {"bar": "missed, with an error in a change of 2.7% among films, against a bar of 2% and 22% for predicting no change", "least_change_taken_as_resolved": "4%"}, "mean coordination number": {"bar": "missed, with an error in a change of 13% (15% among films), against a bar of 10% and 69% for predicting no change", "least_change_taken_as_resolved": "17%"}}, "failed": {"Tauc gap, between like materials": "an error in a change of 29%, against a bar of 9% and 24% for predicting no change"}}, "atoms_in_the_cell": {"Ge": 36, "S": 8, "Sb": 28, "Se": 25}, "density_g_per_cm3": 5.063, "youngs_modulus_gpa": null, "mean_coordination": 3.031, "mean_bond_length_angstrom": 2.557, "formation_energy_ev_per_atom": -0.028, "refractive_index": 4.134, "tauc_gap_ev": null, "bulk_modulus_gpa": null, "shear_modulus_gpa": null, "hse06_gap_between_levels_at_gamma_ev": 0.496, "failures": ["It gave no response to a field. As VASP had left it, its ε∞ was very uneven or far too large, as a level in the gap can make it, and is left out."], "structure_from_the_learned_potential": {"cubic_cell_side_angstrom": 14.019, "positions_angstrom": {"Ge": [[0.364, 12.057, 0.039], [8.354, 10.194, 9.445], [11.134, 7.593, 4.666], [3.81, 5.082, 10.704], [2.274, 8.485, 12.098], [11.961, 11.235, 10.829], [6.218, 7.193, 7.776], [8.641, 2.664, 0.504], [3.302, 13.388, 4.257], [8.134, 4.328, 8.41], [4.661, 10.637, 10.265], [1.476, 10.852, 12.123], [1.809, 1.12, 1.58], [10.871, 5.676, 1.36], [10.74, 3.372, 6.626], [13.892, 10.119, 3.177], [2.363, 6.294, 3.697], [4.126, 13.331, 7.648], [13.282, 8.78, 5.166], [13.919, 0.636, 11.645], [6.437, 6.185, 1.08], [9.42, 8.084, 6.481], [10.693, 7.989, 2.225], [2.026, 7.616, 1.655], [0.583, 12.372, 6.026], [3.671, 2.981, 4.481], [0.925, 7.04, 5.584], [11.746, 5.133, 5.061], [13.714, 6.016, 13.151], [12.206, 0.475, 8.423], [1.735, 0.122, 7.582], [0.312, 13.454, 9.461], [10.021, 12.019, 9.559], [8.477, 8.776, 1.564], [12.453, 12.865, 12.6], [4.155, 6.324, 6.632]], "S": [[2.134, 4.148, 3.223], [2.761, 2.789, 10.358], [13.898, 7.242, 1.031], [7.382, 7.959, 3.372], [4.372, 11.075, 8.079], [2.528, 11.514, 5.229], [3.356, 13.376, 2.038], [2.368, 7.594, 7.203]], "Sb": [[0.244, 10.759, 9.643], [7.258, 2.716, 12.196], [8.829, 0.145, 10.621], [12.373, 9.742, 1.006], [7.448, 0.759, 1.975], [5.84, 3.068, 2.866], [11.161, 2.056, 13.941], [9.496, 7.987, 10.42], [10.046, 13.508, 13.465], [5.783, 9.795, 3.839], [12.122, 1.509, 2.562], [5.213, 4.542, 13.034], [4.355, 3.624, 7.006], [11.071, 1.904, 10.35], [10.918, 12.051, 4.293], [7.672, 0.062, 7.915], [4.188, 2.387, 0.636], [8.122, 2.49, 6.405], [5.852, 0.482, 13.33], [7.235, 9.67, 7.064], [6.509, 5.729, 10.018], [1.72, 2.856, 7.99], [10.73, 4.489, 9.059], [12.795, 10.601, 6.978], [0.35, 3.25, 11.074], [12.736, 4.315, 2.711], [7.74, 11.319, 1.263], [9.777, 0.725, 4.005]], "Se": [[5.355, 0.699, 9.1], [7.996, 5.994, 6.49], [1.71, 0.068, 13.229], [2.116, 9.87, 2.336], [11.018, 7.917, 8.276], [8.628, 4.747, 1.784], [5.286, 13.686, 5.53], [6.848, 11.084, 11.066], [7.658, 7.667, 13.624], [4.596, 6.692, 4.285], [5.264, 10.436, 1.417], [11.356, 5.736, 12.989], [10.513, 13.034, 7.445], [3.972, 8.326, 10.39], [7.753, 11.596, 3.856], [13.635, 12.55, 3.709], [3.526, 12.05, 11.75], [11.055, 9.359, 11.992], [3.465, 7.292, 13.845], [13.719, 5.224, 6.464], [1.94, 1.276, 4.672], [0.482, 7.105, 11.202], [10.807, 11.824, 1.649], [0.826, 3.962, 13.539], [12.585, 1.797, 6.454]]}}, "structure_relaxed_by_dft": {"cubic_cell_side_angstrom": 13.937, "positions_angstrom": {"Ge": [[0.49, 12.024, 0.051], [8.292, 10.071, 9.454], [11.021, 7.57, 4.626], [3.841, 5.155, 10.505], [2.167, 8.405, 11.961], [11.879, 11.116, 10.86], [6.203, 7.225, 7.7], [8.44, 2.681, 0.503], [3.506, 13.328, 4.148], [7.898, 4.195, 8.466], [4.633, 10.5, 10.201], [1.436, 10.776, 11.993], [1.812, 1.15, 1.517], [10.761, 5.724, 1.324], [10.586, 3.379, 6.583], [13.892, 10.014, 3.11], [2.247, 6.162, 3.597], [4.294, 13.205, 7.522], [13.174, 8.696, 5.052], [13.879, 0.617, 11.547], [6.455, 6.22, 1.197], [9.373, 8.067, 6.478], [10.659, 8.044, 2.2], [1.901, 7.449, 1.547], [0.883, 12.158, 5.953], [3.633, 2.95, 4.457], [0.89, 6.971, 5.5], [11.644, 5.138, 5.051], [13.518, 5.961, 12.971], [12.107, 0.439, 8.345], [1.888, 13.936, 7.565], [0.318, 13.343, 9.372], [9.896, 11.938, 9.68], [8.435, 8.762, 1.546], [12.431, 12.776, 12.607], [4.162, 6.293, 6.556]], "S": [[1.927, 3.998, 3.347], [2.769, 2.764, 10.276], [13.703, 7.289, 0.846], [7.389, 7.772, 3.313], [4.483, 10.915, 7.991], [2.867, 11.396, 5.16], [3.392, 13.359, 1.912], [2.355, 7.548, 7.08]], "Sb": [[0.223, 10.635, 9.585], [7.186, 2.866, 12.029], [8.702, 0.175, 10.757], [12.229, 9.946, 1.047], [7.052, 0.792, 1.97], [5.664, 3.169, 2.764], [10.99, 1.99, 0.058], [9.485, 7.852, 10.334], [10.004, 13.324, 13.421], [5.787, 9.619, 3.952], [11.739, 1.585, 2.82], [5.189, 4.716, 12.866], [4.411, 3.603, 6.961], [10.996, 1.841, 10.375], [11.494, 12.372, 4.598], [7.697, 0.176, 7.815], [4.044, 2.573, 0.454], [8.069, 2.457, 6.015], [5.598, 0.688, 12.923], [7.194, 9.712, 7.05], [6.521, 5.953, 10.026], [1.82, 2.717, 7.909], [10.577, 4.356, 9.079], [12.71, 10.61, 6.751], [0.344, 3.217, 10.892], [12.557, 4.324, 2.69], [7.709, 11.328, 1.496], [9.211, 0.754, 3.933]], "Se": [[5.372, 0.647, 9.077], [7.982, 5.962, 6.511], [1.834, 0.092, 13.114], [2.169, 9.648, 2.331], [11.042, 7.924, 8.211], [8.598, 4.771, 1.88], [5.521, 13.668, 5.435], [6.778, 10.742, 11.167], [7.616, 7.637, 13.534], [4.514, 6.495, 4.161], [5.264, 10.408, 1.572], [11.154, 5.643, 12.855], [10.412, 12.823, 7.507], [3.811, 8.241, 10.218], [7.852, 11.231, 4.1], [0.026, 12.416, 3.583], [3.488, 11.963, 11.619], [10.922, 9.253, 12.045], [3.382, 7.209, 13.675], [13.6, 5.199, 6.462], [1.987, 1.179, 4.688], [0.4, 7.014, 11.003], [10.773, 11.912, 2.066], [0.72, 3.917, 13.392], [12.412, 1.762, 6.362]]}}, "structure_as_vasp_had_left_it": {"cubic_cell_side_angstrom": 13.945, "positions_angstrom": {"Ge": [[0.497, 12.02, 0.056], [8.299, 10.077, 9.449], [11.022, 7.588, 4.624], [3.841, 5.156, 10.496], [2.158, 8.391, 11.967], [11.892, 11.117, 10.859], [6.208, 7.237, 7.697], [8.451, 2.682, 0.503], [3.537, 13.325, 4.149], [7.913, 4.206, 8.48], [4.637, 10.49, 10.217], [1.434, 10.766, 12.0], [1.818, 1.139, 1.531], [10.771, 5.734, 1.322], [10.59, 3.395, 6.593], [13.896, 10.025, 3.107], [2.227, 6.157, 3.601], [4.294, 13.201, 7.53], [13.174, 8.718, 5.057], [13.899, 0.607, 11.555], [6.464, 6.22, 1.203], [9.374, 8.085, 6.474], [10.663, 8.059, 2.196], [1.884, 7.44, 1.544], [0.896, 12.165, 5.945], [3.646, 2.955, 4.468], [0.884, 6.99, 5.506], [11.65, 5.155, 5.057], [13.516, 5.954, 12.973], [12.114, 0.449, 8.353], [1.892, 0.0, 7.56], [0.321, 13.346, 9.371], [9.904, 11.947, 9.683], [8.437, 8.768, 1.533], [12.445, 12.775, 12.612], [4.165, 6.3, 6.553]], "S": [[1.91, 3.983, 3.378], [2.767, 2.764, 10.279], [13.694, 7.308, 0.826], [7.386, 7.766, 3.298], [4.463, 10.909, 8.005], [2.887, 11.393, 5.164], [3.415, 13.364, 1.909], [2.363, 7.568, 7.08]], "Sb": [[0.23, 10.63, 9.577], [7.19, 2.864, 12.032], [8.707, 0.18, 10.771], [12.221, 9.981, 1.047], [7.056, 0.791, 1.974], [5.672, 3.18, 2.763], [11.006, 1.988, 0.06], [9.493, 7.851, 10.333], [10.012, 13.321, 13.432], [5.774, 9.615, 3.931], [11.746, 1.592, 2.839], [5.186, 4.723, 12.867], [4.415, 3.607, 6.98], [11.012, 1.852, 10.397], [11.538, 12.452, 4.618], [7.692, 0.175, 7.832], [4.039, 2.575, 0.454], [8.059, 2.471, 6.041], [5.608, 0.677, 12.945], [7.192, 9.73, 7.037], [6.531, 5.971, 10.036], [1.809, 2.724, 7.913], [10.597, 4.374, 9.094], [12.701, 10.647, 6.747], [0.34, 3.215, 10.898], [12.575, 4.338, 2.694], [7.701, 11.335, 1.476], [9.207, 0.757, 3.951]], "Se": [[5.365, 0.629, 9.102], [7.991, 5.972, 6.509], [1.847, 0.083, 13.124], [2.168, 9.636, 2.343], [11.05, 7.95, 8.203], [8.614, 4.771, 1.891], [5.548, 13.662, 5.455], [6.789, 10.743, 11.173], [7.627, 7.625, 13.531], [4.502, 6.49, 4.151], [5.261, 10.392, 1.537], [11.15, 5.636, 12.857], [10.409, 12.848, 7.506], [3.813, 8.226, 10.228], [7.841, 11.224, 4.084], [0.059, 12.427, 3.567], [3.502, 11.941, 11.656], [10.929, 9.258, 12.051], [3.374, 7.196, 13.685], [13.597, 5.227, 6.487], [2.013, 1.167, 4.693], [0.398, 6.992, 10.996], [10.773, 11.945, 2.098], [0.708, 3.909, 13.41], [12.422, 1.779, 6.37]]}}, "notes_on_the_results": {"why_null": "Values of tauc_gap_ev that aren't known to be sound are left out. Values of youngs_modulus_gpa, bulk_modulus_gpa and shear_modulus_gpa that aren't known to be sound are left out."}, "run_times": ["melt and quench on a learned NEP in LAMMPS, and an anneal on PET-MAD-S 1.6, 6 runs (97 to 103 atoms): 1,016 to 1,079 s each on 4 vCPUs (AMD EPYC).", "r²SCAN+rVV10 relaxation in our DFT code, 6 runs (97 to 103 atoms): 100 to 353 s each on 8 vCPUs (AMD EPYC).", "r²SCAN optical spectrum and HSE06 levels in our DFT code, 6 runs (97 to 103 atoms): 82 to 325 s each on 16 vCPUs (AMD EPYC, Intel Xeon)."]}